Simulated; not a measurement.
{"formula": "Y2MnCrO6", "space_group": "P2_1/c", "property": "infrared spectrum", "method": {"name": "r²SCAN+U (U = 1.7 eV on Mn and 1 eV on Cr), from the harmonic vibrations at Γ and the Born charges, with those charges from Berry phases, and with the electronic permittivity in HSE06", "program": "dft", "known_error": "In our tests of r²SCAN on 200 measured infrared and Raman lines of 41 crystals, half of the frequencies were within 1.6% and nine in ten within 7%, soft ones worst, but no intensity was compared with a measurement; none of those tests was on a magnet."}, "notes": ["In our tests HSE06's electronic permittivity was 5% below the measured one in MnO, and 7 to 25% below PBEsol+U's in four oxides.", "By symmetry, the optical modes are 12Ag + 12Bg, seen in Raman spectra alone; and 17Au + 16Bu, seen in infrared spectra alone.", "Only a few kinds of bond are examined in naming a mode's motion, so it may also stretch others.", "The magnetic order has less symmetry than the atoms, and the modes are averaged over its domains, so any splitting that it causes is left out.", "The lines are at their harmonic, transverse frequencies. Stability away from Γ wasn't calculated. Intensities are areas, averaged over directions and for a mole of the formula as it's written. A relative one has the largest as 100, and is null where symmetry forbids the line. Brackets give the direction of the field that is absorbed. Only the main shares of the kinetic energy are given.", "The remaining notes are on the crystal's structure and ground state.", "In our tests on oxides, the gap in r²SCAN with a U missed measured ones by 0.5 eV on average, and was about as often too wide as too narrow.", "r²SCAN+U can choose the wrong magnetic order, or give one to a crystal that really has none."], "caution": "Some of these results are doubtful; see the notes after them.", "structure": {"cell": {"a": 5.291, "b": 5.679, "c": 9.047, "beta": 125.21}, "sites": [["Y", "4e", 0.2696, 0.0741, 0.7506], ["Mn", "2a", 0, 0, 0], ["Cr", "2d", 0.5, 0, 0.5], ["O", "4e", 0.1359, 0.0373, 0.2445], ["O", "4e", 0.2534, 0.6838, 0.0568], ["O", "4e", 0.3649, 0.1953, 0.0524]], "relaxed_in": "r²SCAN+U (U = 1.7 eV on Mn and 1 eV on Cr)", "starting_structure": "a calculated one from the Materials Project"}, "values": {"infrared_active_lines": 33, "strongest_line_cm-1": 385, "its_intensity_km_per_mol": 1419, "total_intensity_km_per_mol": 9076, "highest_polar_longitudinal_frequency_cm-1": 738, "lines": [{"frequency_cm-1": 115, "symmetry": "Au (∥ b)", "relative_intensity": 0, "raman_active": false, "kinetic_energy": "Y 75%"}, {"frequency_cm-1": 131, "symmetry": "Au (∥ b)", "relative_intensity": 1, "raman_active": false, "kinetic_energy": "Y 68%, Mn 17%"}, {"frequency_cm-1": 146, "symmetry": "Bg", "relative_intensity": null, "raman_active": true, "kinetic_energy": "Y 95%"}, {"frequency_cm-1": 149, "symmetry": "Bu (⊥ b)", "relative_intensity": 2, "raman_active": false, "kinetic_energy": "Y 63%, Mn 19%"}, {"frequency_cm-1": 151, "symmetry": "Ag", "relative_intensity": null, "raman_active": true, "kinetic_energy": "Y 95%"}, {"frequency_cm-1": 168, "symmetry": "Ag", "relative_intensity": null, "raman_active": true, "kinetic_energy": "Y 88%"}, {"frequency_cm-1": 177, "symmetry": "Bu (⊥ b)", "relative_intensity": 40, "raman_active": false, "kinetic_energy": "O 44%, Y 40%"}, {"frequency_cm-1": 184, "symmetry": "Ag", "relative_intensity": null, "raman_active": true, "kinetic_energy": "Y 87%"}, {"frequency_cm-1": 186, "symmetry": "Au (∥ b)", "relative_intensity": 0, "raman_active": false, "kinetic_energy": "O 45%, Cr 21%, Mn 18%"}, {"frequency_cm-1": 194, "symmetry": "Bg", "relative_intensity": null, "raman_active": true, "kinetic_energy": "Y 68%, O 32%"}, {"frequency_cm-1": 198, "symmetry": "Bu (⊥ b)", "relative_intensity": 13, "raman_active": false, "kinetic_energy": "Mn 32%, O 30%, Cr 23%"}, {"frequency_cm-1": 211, "symmetry": "Bu (⊥ b)", "relative_intensity": 25, "raman_active": false, "kinetic_energy": "Y 38%, Cr 23%, O 20%"}, {"frequency_cm-1": 215, "symmetry": "Bg", "relative_intensity": null, "raman_active": true, "kinetic_energy": "Y 90%"}, {"frequency_cm-1": 230, "symmetry": "Au (∥ b)", "relative_intensity": 0, "raman_active": false, "kinetic_energy": "Mn 53%, Cr 26%"}, {"frequency_cm-1": 236, "symmetry": "Au (∥ b)", "relative_intensity": 14, "raman_active": false, "kinetic_energy": "Y 42%, Mn 25%, Cr 22%"}, {"frequency_cm-1": 262, "symmetry": "Bg", "relative_intensity": null, "raman_active": true, "kinetic_energy": "O 81%, Y 19%"}, {"frequency_cm-1": 272, "symmetry": "Ag", "relative_intensity": null, "raman_active": true, "kinetic_energy": "O 89%"}, {"frequency_cm-1": 275, "symmetry": "Au (∥ b)", "relative_intensity": 31, "raman_active": false, "kinetic_energy": "O 54%, Mn 23%, Cr 22%"}, {"frequency_cm-1": 283, "symmetry": "Bu (⊥ b)", "relative_intensity": 34, "raman_active": false, "kinetic_energy": "Mn 54%, O 20%, Cr 16%"}, {"frequency_cm-1": 283, "symmetry": "Au (∥ b)", "relative_intensity": 0, "raman_active": false, "kinetic_energy": "O 50%, Mn 25%, Cr 21%"}, {"frequency_cm-1": 297, "symmetry": "Bg", "relative_intensity": null, "raman_active": true, "kinetic_energy": "O 92%"}, {"frequency_cm-1": 306, "symmetry": "Bu (⊥ b)", "relative_intensity": 3, "raman_active": false, "kinetic_energy": "O 39%, Mn 35%"}, {"frequency_cm-1": 309, "symmetry": "Au (∥ b)", "relative_intensity": 0, "raman_active": false, "kinetic_energy": "O 45%, Mn 24%, Cr 18%"}, {"frequency_cm-1": 313, "symmetry": "Ag", "relative_intensity": null, "raman_active": true, "kinetic_energy": "O 90%"}, {"frequency_cm-1": 332, "symmetry": "Bu (⊥ b)", "relative_intensity": 20, "raman_active": false, "kinetic_energy": "Cr 42%, Mn 34%, O 21%"}, {"frequency_cm-1": 332, "symmetry": "Au (∥ b)", "relative_intensity": 6, "raman_active": false, "kinetic_energy": "Mn 38%, Cr 31%, O 22%"}, {"frequency_cm-1": 342, "symmetry": "Ag", "relative_intensity": null, "raman_active": true, "kinetic_energy": "O 99%"}, {"frequency_cm-1": 343, "symmetry": "Bg", "relative_intensity": null, "raman_active": true, "kinetic_energy": "O 96%"}, {"frequency_cm-1": 351, "symmetry": "Bu (⊥ b)", "relative_intensity": 5, "raman_active": false, "kinetic_energy": "O 61%, Cr 22%"}, {"frequency_cm-1": 354, "symmetry": "Ag", "relative_intensity": null, "raman_active": true, "kinetic_energy": "O 97%"}, {"frequency_cm-1": 362, "symmetry": "Au (∥ b)", "relative_intensity": 6, "raman_active": false, "kinetic_energy": "O 67%"}, {"frequency_cm-1": 370, "symmetry": "Bu (⊥ b)", "relative_intensity": 2, "raman_active": false, "kinetic_energy": "O 54%, Cr 30%"}, {"frequency_cm-1": 379, "symmetry": "Bg", "relative_intensity": null, "raman_active": true, "kinetic_energy": "O 98%"}, {"frequency_cm-1": 385, "symmetry": "Au (∥ b)", "relative_intensity": 100, "raman_active": false, "kinetic_energy": "O 60%, Cr 32%"}, {"frequency_cm-1": 402, "symmetry": "Bu (⊥ b)", "relative_intensity": 56, "raman_active": false, "kinetic_energy": "O 61%, Cr 28%"}, {"frequency_cm-1": 410, "symmetry": "Au (∥ b)", "relative_intensity": 4, "raman_active": false, "kinetic_energy": "O 71%, Cr 19%"}, {"frequency_cm-1": 417, "symmetry": "Ag", "relative_intensity": null, "raman_active": true, "kinetic_energy": "O 96%"}, {"frequency_cm-1": 422, "symmetry": "Bg", "relative_intensity": null, "raman_active": true, "kinetic_energy": "O 90%"}, {"frequency_cm-1": 432, "symmetry": "Bu (⊥ b)", "relative_intensity": 34, "raman_active": false, "kinetic_energy": "O 53%, Mn 22%, Cr 21%"}, {"frequency_cm-1": 449, "symmetry": "Bu (⊥ b)", "relative_intensity": 67, "raman_active": false, "kinetic_energy": "O 79%", "motion": "stretches Mn–O"}, {"frequency_cm-1": 473, "symmetry": "Au (∥ b)", "relative_intensity": 25, "raman_active": false, "kinetic_energy": "O 86%"}, {"frequency_cm-1": 474, "symmetry": "Ag", "relative_intensity": null, "raman_active": true, "kinetic_energy": "O 100%"}, {"frequency_cm-1": 497, "symmetry": "Ag", "relative_intensity": null, "raman_active": true, "kinetic_energy": "O 100%"}, {"frequency_cm-1": 499, "symmetry": "Bg", "relative_intensity": null, "raman_active": true, "kinetic_energy": "O 99%"}, {"frequency_cm-1": 506, "symmetry": "Bu (⊥ b)", "relative_intensity": 12, "raman_active": false, "kinetic_energy": "O 91%", "motion": "stretches Cr–O"}, {"frequency_cm-1": 514, "symmetry": "Au (∥ b)", "relative_intensity": 7, "raman_active": false, "kinetic_energy": "O 93%"}, {"frequency_cm-1": 516, "symmetry": "Bu (⊥ b)", "relative_intensity": 2, "raman_active": false, "kinetic_energy": "O 94%"}, {"frequency_cm-1": 535, "symmetry": "Bg", "relative_intensity": null, "raman_active": true, "kinetic_energy": "O 100%"}, {"frequency_cm-1": 536, "symmetry": "Au (∥ b)", "relative_intensity": 23, "raman_active": false, "kinetic_energy": "O 78%, Cr 18%", "motion": "stretches Cr–O and Mn–O"}, {"frequency_cm-1": 549, "symmetry": "Au (∥ b)", "relative_intensity": 0, "raman_active": false, "kinetic_energy": "O 82%, Cr 18%", "motion": "stretches Cr–O"}, {"frequency_cm-1": 550, "symmetry": "Ag", "relative_intensity": null, "raman_active": true, "kinetic_energy": "O 100%", "motion": "stretches Cr–O and Mn–O"}, {"frequency_cm-1": 561, "symmetry": "Bu (⊥ b)", "relative_intensity": 23, "raman_active": false, "kinetic_energy": "O 86%", "motion": "stretches Cr–O and Mn–O"}, {"frequency_cm-1": 583, "symmetry": "Bu (⊥ b)", "relative_intensity": 83, "raman_active": false, "kinetic_energy": "O 87%", "motion": "stretches Mn–O and Cr–O"}, {"frequency_cm-1": 590, "symmetry": "Au (∥ b)", "relative_intensity": 0, "raman_active": false, "kinetic_energy": "O 79%, Mn 20%", "motion": "stretches Mn–O"}, {"frequency_cm-1": 626, "symmetry": "Bg", "relative_intensity": null, "raman_active": true, "kinetic_energy": "O 100%", "motion": "stretches Cr–O and Mn–O"}, {"frequency_cm-1": 668, "symmetry": "Ag", "relative_intensity": null, "raman_active": true, "kinetic_energy": "O 100%", "motion": "stretches Mn–O and Cr–O"}, {"frequency_cm-1": 672, "symmetry": "Bg", "relative_intensity": null, "raman_active": true, "kinetic_energy": "O 98%", "motion": "stretches Cr–O and Mn–O"}]}, "ground_state": {"method": "r²SCAN+U", "program": "dft", "energy_above_hull_meV_per_atom": 26, "magnetic_order": "antiferromagnetic"}, "notes_on_the_results": {"notes": ["The second strongest line, at 583 cm⁻¹, is 83% as strong as the strongest, so a small error could make them change places.", "The Born charges, as means over directions and each element's atoms, are 3.86 for Y, 3.53 for Mn, 3.24 for Cr and −2.41 for O. A line's dipole needn't follow from the mean Born charges, since their principal values run from −3.40 to −1.57 for O.", "The remaining notes are on the crystal's structure and ground state.", "Another structure of this formula, one from the Materials Project in space group P2_1/c too but with its atoms arranged differently, lies 17 meV per atom below the crystal."]}, "run_times": {"this_property": ["r²SCAN+U finite-difference Γ-point phonons with their ground state (40 atoms, 60 k-points, spin-polarised): 2.9 h on 16 vCPUs (AMD EPYC).", "r²SCAN+U single point with Berry-phase polarisation, 61 runs (40 atoms, 100 k-points, spin-polarised): 5.9 to 10 min each on 16 vCPUs (AMD EPYC), summing to 8.9 h.", "HSE06 single point (40 atoms, 16 k-points, spin-polarised): 17 min on 16 vCPUs (AMD EPYC).", "HSE06 DFPT permittivity and Born charges with their ground state (40 atoms, 16 k-points, spin-polarised): 90 min on 32 vCPUs (AMD EPYC).", "Together these used 241 vCPU-hours."]}}